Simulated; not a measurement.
{"formula": "Zr4Cr2Ge5", "space_group": "Ibam", "property": "electric field gradients and quadrupole couplings", "method": {"name": "r²SCAN", "program": "dft", "known_error": "In our tests on 74 crystals, none a known magnet or with a U, 83 quadrupole couplings lay typically 10% from the measured ones, but small ones can be far off, and in four salts with nearly degenerate d orbitals Fe's Mössbauer splittings were mostly 1.6 to 3 times too large."}, "notes": ["The gradients are for atoms at rest. Vzz is the tensor's principal value of largest size. A coupling is the size of eQVzz/h, for the isotope's tabulated quadrupole moment Q (Stone, IAEA, INDC(NDS)-0833, 2021). A site's number counts its element's sites in the structure's order.", "The gradients are those of the magnetic state, whose order, uneven filling of the orbitals or slight distortion can give a site a gradient or an asymmetry that the structure's symmetry forbids. Where it makes a site's atoms differ, the largest is given. An NQR line leaves out the hyperfine field of that order, which would split it.", "The remaining notes are on the crystal's structure and ground state.", "r²SCAN puts the magnetic metals Cr, Fe and Co too low in energy beside many of their compounds, so one that has been made can seem unstable, most of all where that element is among its competing phases.", "r²SCAN can give a metal moments that are too large, or that the real one lacks, and can choose the wrong order."], "caution": "Some of these results are doubtful; see the notes after them.", "structure": {"cell": {"a": 8.265, "b": 17.434, "c": 5.394}, "sites": [["Zr", "8j", 0.1039, 0.1442, 0], ["Zr", "8j", 0.2232, 0.4414, 0], ["Cr", "8g", 0, 0.3007, 0.25], ["Ge", "4a", 0, 0, 0.25], ["Ge", "8j", 0.1008, 0.5836, 0], ["Ge", "8j", 0.2038, 0.7875, 0]], "relaxed_in": "r²SCAN", "starting_structure": "a guess, made by putting other elements into another crystal's structure, and relaxing or resizing it with learned potentials"}, "values": {"sites": {"Zr1": {"Vzz_1e21_V_per_m2": 4.56, "asymmetry": 0.58, "isotope": "91Zr", "quadrupole_coupling_size_MHz": 19.4, "highest_NQR_line_MHz": 5.51}, "Zr2": {"Vzz_1e21_V_per_m2": 2.27, "asymmetry": 0.8, "isotope": "91Zr", "quadrupole_coupling_size_MHz": 9.66, "highest_NQR_line_MHz": 2.64}, "Cr": {"Vzz_1e21_V_per_m2": 2.13, "asymmetry": 0.29, "Vzz_axis": "along a", "isotope": "53Cr", "quadrupole_coupling_size_MHz": 7.73, "highest_NQR_line_MHz": 3.92}, "Ge1": {"Vzz_1e21_V_per_m2": 11.9, "asymmetry": 0.63, "isotope": "73Ge", "quadrupole_coupling_size_MHz": 56.2, "highest_NQR_line_MHz": 9.06}, "Ge2": {"Vzz_1e21_V_per_m2": 5.65, "asymmetry": 0.97, "isotope": "73Ge", "quadrupole_coupling_size_MHz": 26.8, "highest_NQR_line_MHz": 4.1}, "Ge3": {"Vzz_1e21_V_per_m2": 8.7, "asymmetry": 0.38, "isotope": "73Ge", "quadrupole_coupling_size_MHz": 41.2, "highest_NQR_line_MHz": 6.79}}}, "ground_state": {"method": "r²SCAN", "program": "dft", "energy_above_hull_meV_per_atom": 41, "magnetic_order": "antiferromagnetic"}, "notes_on_the_results": {"notes": ["By Löwdin's projections, Cr's d orbitals hold 5.02 electrons, and dxy + dx²−y² − (dxz + dyz)/2 − dz² is 0.00, with z along the axis of Vzz. These counts move charge from anions to cations, so they compare only between sites with like neighbours, and to about 0.03 electron. A positive imbalance makes Vzz more positive, but uneven p orbitals, which aren't counted, often outweigh it.", "At Zr1, Zr2, Ge1, Ge2 and Ge3, a coarser mesh of k-points may change the gradient by up to a quarter, or by 0.04 × 10²¹ V/m² where it is small.", "Where the asymmetry is near 1, Vzz's sign and axis say little."]}, "run_times": {"this_property": ["r²SCAN single point with electric field gradients, 2 runs (44 atoms, spin-polarised): 1.9 min (72 k-points) and 2.6 min (140 k-points) on 16 vCPUs (Intel Xeon).", "r²SCAN single point (44 atoms, 144 k-points, spin-polarised): 4.2 min on 16 vCPUs (Intel Xeon).", "Together these used 2.3 vCPU-hours."]}}